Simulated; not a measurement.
{"formula": "ZrRh2Zn", "space_group": "Fm-3m", "property": "Bader charges", "method": {"name": "r²SCAN, with Bader's analysis of the density", "program": "our DFT code", "known_error": "In our tests on over 100 crystals, our DFT code's and VASP's mean charges of an element differed by 0.01 e in the median, and by about 0.3 e at most, in perchlorates, where our DFT code's match a calculation with all the electrons."}, "notes": ["A Bader charge is not an oxidation state: in a salt it's usually smaller, and in an alloy it also counts how the atoms share the space.", "Our own script averages the atoms' charges, and gives any maximum of the density on a bond between two like atoms of a non-metal or metalloid to those atoms.", "Electrons between the atoms, as in an electride, count as an atom's unless the density has a maximum there."], "values": {"mean_charges_e": {"Zr": 1.71, "Rh": -0.97, "Zn": 0.22}, "mean_basin_volumes_Å3": {"Zr": 12.2, "Rh": 18.5, "Zn": 12.2}}, "structure": {"cell": {"a": 6.259}, "sites": [["Zr", "4a", 0, 0, 0], ["Rh", "8c", 0.25, 0.25, 0.25], ["Zn", "4b", 0.5, 0.5, 0.5]], "relaxed_in": "r²SCAN", "starting_structure": "a calculated one from the Materials Project"}, "ground_state": {"method": "r²SCAN", "program": "our DFT code", "energy_above_hull_meV_per_atom": 0, "magnetic_order": "none"}, "run_times": {"this_property": ["Our DFT code, r²SCAN single point with Bader charges (4 atoms, 15×15×15 k-mesh): 10 s on 4 vCPUs (AMD EPYC)."]}}